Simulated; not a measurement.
{"material": "Au(111) on B-ended Ta₂B(001) (CuAl₂ structure)", "family": "metal films on borides", "design": {"metal": "Au(111)", "substrate": "Ta2B(001):B"}, "interface": "Au(111) on B-ended Ta₂B(001) (CuAl₂ structure)", "metal_structure": "fcc", "model": "A clean film on a clean face, at 0 K. It is strained to a common cell with at least six of its atoms to a layer, and never to a smaller one or a multiple of that, even where the two lattices match, so it usually meets the face at many different sites. The work of adhesion is the work to part them, or twice the metal's surface energy if that is less. The contact angle follows from it by the Young–Dupré equation.", "method": "r²SCAN+rVV10 with PAW at 450 eV, in the DFT code. The learned potential PET-MAD searched for the face's reconstruction and the film's placing, and DFT relaxed the lowest that it found, with the ceramic's lower half held and the film's outer layers rigid. There is no dipole correction. Each material's crystal and surface energy, and an insulator's band edges, were calculated once beforehand, and aren't among this design's timed runs.", "check_against_measurements": {"summary": "The work of adhesion was compared with published wetting, mostly read at second hand (Samsonov 1973, Passerone 2006 and 2007, and others). Nearly all is of liquid drops, whose works were divided by 0.78, the median ratio of the liquids' measured tensions to the calculated surface energies. On 18 pairs, changes were 1.21 J/m² off, against 1.36 for predicting none. All 18 were calculated to wet fully, though 13 were measured at over 90°, perhaps on oxidised faces. Each value is then twice the metal's surface energy, whatever the substrate. With one disputed pair, Cu on TiB₂, the method is no better than predicting no change. The height is unchecked. Those pairs are all on TiB₂, ZrB₂ and HfB₂, so the other borides are unchecked, as are films of Sb, Bi and compounds.", "properties": {"work of adhesion": {"bar": "missed, with an error in a change of 1.21 J/m² where at most 0.45 was allowed, and 55% of signs right where 80% were needed", "least_change_taken_as_resolved": "1.3 J/m²"}}}, "warnings": ["This face's ending names its highest atoms, or an ionic crystal's highest cation, which needn't make up its whole outer plane."], "work_of_adhesion_J_per_m2": 2.45, "work_to_part_J_per_m2": 2.98, "work_to_part_before_sides_relax_J_per_m2": 3.09, "work_to_part_by_PET_MAD_J_per_m2": 2.28, "contact_angle_degrees": 0, "metal_surface_energy_J_per_m2": 1.22, "ceramic_surface_energy_mean_of_both_faces_J_per_m2": 3.34, "first_layer_above_highest_ceramic_atom_angstrom": 1.75, "first_layer_to_nearest_ceramic_atom": {"Au–Ta": {"least_angstrom": 2.81, "mean_angstrom": 2.89}, "Au–B": {"least_angstrom": 2.13, "mean_angstrom": 2.45}}, "in_the_top_angstrom_of_a_cell_of_the_bare_face": "2 B and 4 Ta", "area_angstrom2": 100.1, "film_principal_strains": [0.0331, -0.0497], "angle_as_laid_between_film_shortest_in_plane_bond_and_face_shortest_repeat_degrees": 0.0, "k_mesh": [5, 2, 1], "crystals": ["Ta₂B is indexed in I4/mcm, with a = 5.775 Å, c = 4.853 Å, as DFT relaxed it. It started from the Crystallography Open Database's entry 1511330, which PET-MAD relaxed first."], "structure_relaxed_by_PET_MAD": {"cell_angstrom": [[5.775, 0.0, 0.0], [0.0, 17.326, 0.0], [0.0, 0.0, 28.12]], "elements": ["Ta", "Ta", "Ta", "Ta", "Ta", "Ta", "Ta", "Ta", "Ta", "Ta", "Ta", "Ta", "B", "B", "B", "B", "B", "B", "Ta", "Ta", "Ta", "Ta", "Ta", "Ta", "Ta", "Ta", "Ta", "Ta", "Ta", "Ta", "B", "B", "B", "B", "B", "B", "Ta", "Ta", "Ta", "Ta", "Ta", "Ta", "Ta", "Ta", "Ta", "Ta", "Ta", "Ta", "B", "B", "B", "B", "B", "B", "Ta", "Ta", "Ta", "Ta", "Ta", "Ta", "Ta", "Ta", "Ta", "Ta", "Ta", "Ta", "B", "B", "B", "B", "B", "B", "Au", "Au", "Au", "Au", "Au", "Au", "Au", "Au", "Au", "Au", "Au", "Au", "Au", "Au", "Au", "Au", "Au", "Au", "Au", "Au", "Au", "Au", "Au", "Au", "Au", "Au", "Au", "Au", "Au", "Au", "Au", "Au", "Au", "Au", "Au", "Au", "Au", "Au", "Au", "Au", "Au", "Au", "Au", "Au", "Au", "Au", "Au", "Au", "Au", "Au", "Au", "Au", "Au", "Au", "Au", "Au"], "positions_angstrom": [[4.829, 1.934, 5.5], [4.829, 7.709, 5.5], [4.829, 13.484, 5.5], [0.947, 3.842, 5.5], [0.947, 9.617, 5.5], [0.947, 15.392, 5.5], [1.934, 0.948, 5.5], [1.934, 6.723, 5.5], [1.934, 12.498, 5.5], [3.841, 4.83, 5.501], [3.841, 10.606, 5.501], [3.841, 16.381, 5.501], [2.888, 2.888, 6.632], [2.888, 8.663, 6.632], [2.888, 14.438, 6.632], [0.0, 0.001, 6.638], [0.0, 5.776, 6.638], [0.0, 11.551, 6.638], [1.92, 4.808, 7.89], [1.92, 10.583, 7.89], [1.92, 16.358, 7.89], [4.807, 3.856, 7.889], [4.807, 9.631, 7.889], [4.807, 15.406, 7.889], [3.855, 0.968, 7.889], [3.855, 6.743, 7.889], [3.855, 12.519, 7.889], [0.968, 1.92, 7.89], [0.968, 7.696, 7.89], [0.968, 13.471, 7.89], [0.0, 0.0, 9.082], [0.0, 5.775, 9.082], [0.0, 11.55, 9.082], [2.888, 2.888, 9.082], [2.888, 8.663, 9.082], [2.888, 14.438, 9.082], [4.805, 1.911, 10.35], [4.794, 7.705, 10.351], [4.799, 13.468, 10.335], [0.98, 3.848, 10.352], [0.968, 9.64, 10.35], [0.974, 15.41, 10.334], [1.925, 0.973, 10.344], [1.919, 6.757, 10.352], [1.913, 12.527, 10.336], [3.855, 4.795, 10.352], [3.849, 10.579, 10.345], [3.862, 16.35, 10.338], [2.892, 2.878, 11.687], [2.879, 8.672, 11.686], [2.887, 14.439, 11.633], [5.787, -0.019, 11.646], [5.775, 5.774, 11.621], [5.761, 11.57, 11.643], [1.912, 4.79, 12.799], [1.862, 10.568, 12.812], [1.965, 16.367, 12.752], [4.783, 3.865, 12.841], [4.79, 9.667, 12.792], [4.81, 15.388, 12.765], [3.909, 0.984, 12.813], [3.866, 6.768, 12.798], [3.808, 12.514, 12.756], [0.981, 1.883, 12.79], [0.991, 7.68, 12.844], [0.969, 13.483, 12.766], [5.811, -0.058, 13.489], [5.776, 5.768, 13.384], [5.738, 11.604, 13.482], [2.863, 2.862, 13.588], [2.908, 8.686, 13.584], [2.887, 14.44, 13.506], [4.656, 8.245, 15.218], [7.522, 8.299, 15.492], [6.253, 10.724, 15.424], [5.076, 13.276, 15.157], [9.187, 10.744, 15.157], [7.982, 13.186, 15.324], [6.475, 15.658, 15.182], [5.284, 18.204, 15.42], [9.351, 15.736, 15.313], [8.135, 18.171, 15.168], [6.898, 20.663, 15.209], [5.781, 5.794, 15.494], [9.797, 20.627, 15.495], [8.666, 5.797, 15.326], [4.352, 6.639, 17.798], [7.256, 6.628, 17.833], [6.037, 9.121, 17.806], [4.79, 11.599, 17.751], [8.963, 9.144, 17.803], [7.701, 11.599, 17.761], [6.42, 14.047, 17.698], [5.13, 16.484, 17.764], [9.32, 14.053, 17.772], [8.006, 16.506, 17.733], [6.79, 18.976, 17.76], [5.561, 21.447, 17.803], [9.653, 18.948, 17.819], [8.426, 21.456, 17.827], [4.176, 4.977, 20.252], [7.064, 4.977, 20.252], [5.826, 7.452, 20.252], [4.588, 9.927, 20.252], [8.714, 7.452, 20.252], [7.476, 9.927, 20.252], [6.238, 12.402, 20.252], [5.001, 14.877, 20.252], [9.126, 12.402, 20.252], [7.888, 14.877, 20.252], [6.651, 17.352, 20.252], [5.414, 19.827, 20.252], [9.539, 17.352, 20.252], [8.301, 19.827, 20.252], [4.451, 8.277, 22.62], [7.338, 8.277, 22.62], [6.101, 10.752, 22.62], [4.864, 13.227, 22.62], [8.989, 10.752, 22.62], [7.751, 13.227, 22.62], [6.514, 15.702, 22.62], [5.276, 18.177, 22.62], [9.401, 15.702, 22.62], [8.164, 18.177, 22.62], [6.926, 20.652, 22.62], [5.688, 5.802, 22.62], [9.814, 20.652, 22.62], [8.576, 5.802, 22.62]]}, "structure_relaxed_by_DFT": {"cell_angstrom": [[5.775, 0.0, 0.0], [0.0, 17.326, 0.0], [0.0, 0.0, 28.12]], "elements": ["Ta", "Ta", "Ta", "Ta", "Ta", "Ta", "Ta", "Ta", "Ta", "Ta", "Ta", "Ta", "B", "B", "B", "B", "B", "B", "Ta", "Ta", "Ta", "Ta", "Ta", "Ta", "Ta", "Ta", "Ta", "Ta", "Ta", "Ta", "B", "B", "B", "B", "B", "B", "Ta", "Ta", "Ta", "Ta", "Ta", "Ta", "Ta", "Ta", "Ta", "Ta", "Ta", "Ta", "B", "B", "B", "B", "B", "B", "Ta", "Ta", "Ta", "Ta", "Ta", "Ta", "Ta", "Ta", "Ta", "Ta", "Ta", "Ta", "B", "B", "B", "B", "B", "B", "Au", "Au", "Au", "Au", "Au", "Au", "Au", "Au", "Au", "Au", "Au", "Au", "Au", "Au", "Au", "Au", "Au", "Au", "Au", "Au", "Au", "Au", "Au", "Au", "Au", "Au", "Au", "Au", "Au", "Au", "Au", "Au", "Au", "Au", "Au", "Au", "Au", "Au", "Au", "Au", "Au", "Au", "Au", "Au", "Au", "Au", "Au", "Au", "Au", "Au", "Au", "Au", "Au", "Au", "Au", "Au"], "positions_angstrom": [[4.829, 1.934, 5.5], [4.829, 7.709, 5.5], [4.829, 13.484, 5.5], [0.947, 3.842, 5.5], [0.947, 9.617, 5.5], [0.947, 15.392, 5.5], [1.934, 0.948, 5.5], [1.934, 6.723, 5.5], [1.934, 12.498, 5.5], [3.841, 4.83, 5.501], [3.841, 10.606, 5.501], [3.841, 16.381, 5.501], [2.888, 2.888, 6.632], [2.888, 8.663, 6.632], [2.888, 14.438, 6.632], [0.0, 0.001, 6.638], [0.0, 5.776, 6.638], [0.0, 11.551, 6.638], [1.92, 4.808, 7.89], [1.92, 10.583, 7.89], [1.92, 16.358, 7.89], [4.807, 3.856, 7.889], [4.807, 9.631, 7.889], [4.807, 15.406, 7.889], [3.855, 0.968, 7.889], [3.855, 6.743, 7.889], [3.855, 12.519, 7.889], [0.968, 1.92, 7.89], [0.968, 7.696, 7.89], [0.968, 13.471, 7.89], [0.0, 0.0, 9.082], [0.0, 5.775, 9.082], [0.0, 11.55, 9.082], [2.888, 2.888, 9.082], [2.888, 8.663, 9.082], [2.888, 14.438, 9.082], [4.802, 1.918, 10.322], [4.802, 7.714, 10.319], [4.809, 13.47, 10.31], [0.976, 3.839, 10.321], [0.973, 9.634, 10.321], [0.969, 15.406, 10.31], [1.928, 0.967, 10.318], [1.935, 6.755, 10.319], [1.922, 12.523, 10.309], [3.842, 4.797, 10.321], [3.848, 10.586, 10.318], [3.856, 16.354, 10.31], [2.887, 2.882, 11.632], [2.89, 8.672, 11.627], [2.89, 14.438, 11.571], [5.782, -0.019, 11.574], [5.779, 5.779, 11.506], [5.772, 11.571, 11.573], [1.914, 4.814, 12.75], [1.904, 10.589, 12.767], [1.975, 16.378, 12.715], [4.813, 3.863, 12.789], [4.822, 9.658, 12.743], [4.829, 15.378, 12.727], [3.881, 0.966, 12.771], [3.862, 6.741, 12.742], [3.808, 12.504, 12.724], [0.958, 1.894, 12.744], [0.965, 7.692, 12.794], [0.951, 13.501, 12.722], [5.812, -0.057, 13.424], [5.773, 5.777, 13.298], [5.748, 11.607, 13.421], [2.858, 2.868, 13.516], [2.92, 8.686, 13.503], [2.887, 14.441, 13.455], [4.726, 8.225, 15.157], [7.604, 8.246, 15.424], [6.326, 10.678, 15.341], [5.093, 13.229, 15.176], [9.244, 10.734, 15.153], [7.981, 13.152, 15.265], [6.463, 15.633, 15.16], [5.252, 18.183, 15.352], [9.353, 15.704, 15.273], [8.102, 18.124, 15.152], [6.876, 20.649, 15.166], [5.828, 5.786, 15.428], [9.784, 20.6, 15.415], [8.708, 5.761, 15.244], [4.342, 6.643, 17.684], [7.263, 6.634, 17.739], [6.048, 9.114, 17.696], [4.805, 11.604, 17.639], [8.992, 9.16, 17.68], [7.713, 11.599, 17.668], [6.437, 14.051, 17.623], [5.126, 16.485, 17.666], [9.332, 14.057, 17.67], [7.995, 16.51, 17.642], [6.778, 18.985, 17.653], [5.533, 21.444, 17.699], [9.63, 18.943, 17.72], [8.397, 21.454, 17.701], [4.16, 4.979, 20.077], [7.048, 4.979, 20.077], [5.81, 7.454, 20.077], [4.573, 9.93, 20.077], [8.698, 7.454, 20.077], [7.46, 9.93, 20.077], [6.223, 12.405, 20.077], [4.985, 14.88, 20.077], [9.11, 12.405, 20.077], [7.873, 14.88, 20.077], [6.635, 17.355, 20.077], [5.398, 19.83, 20.077], [9.523, 17.355, 20.077], [8.285, 19.83, 20.077], [4.435, 8.28, 22.444], [7.323, 8.28, 22.444], [6.085, 10.755, 22.444], [4.848, 13.23, 22.444], [8.973, 10.755, 22.444], [7.735, 13.23, 22.444], [6.498, 15.705, 22.444], [5.26, 18.18, 22.444], [9.385, 15.705, 22.444], [8.148, 18.18, 22.444], [6.91, 20.655, 22.444], [5.673, 5.804, 22.444], [9.798, 20.655, 22.444], [8.56, 5.804, 22.444]]}, "work_of_adhesion_is_capped": "The calculated work to part is larger than the metal's own work of cohesion, so the work of adhesion is the latter. The work to part is the interface's, and a margin of under about 0.1 J/m² doesn't settle which would break first.", "run_times": ["search of a film's placings with PET-MAD (128 atoms): 74 s on 16 vCPUs (AMD EPYC).", "r²SCAN+rVV10 relaxation of a slab, 5 runs (56 to 128 atoms): 65 to 627 s each on 16 vCPUs (AMD EPYC, Intel Xeon)."]}